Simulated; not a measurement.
{"formula": "Sc6GaSe3S2", "space_group": "C2/m", "property": "orbital make-up of the electronic states", "method": {"name": "r²SCAN, with Löwdin's projections of the states", "program": "our DFT code", "known_error": "In our tests on 61 crystals, our DFT code and VASP agreed within 0.05 eV on a centre and 1 point on a share nine times in ten, but another choice of orbitals often changes a share by 10 to 60% of itself, and typically moves a centre by 0.1 eV, or by 0.3 for an early metal's d and 0.7 for a metal's p."}, "notes": ["Our DFT code projects the states on free atoms' orbitals, made orthogonal by Löwdin's method, and our own script averages over energy, so counts and shares are approximate.", "A shell's centre is the mean energy of the middle 80% of its filled states, over all its element's atoms, and its marks are the means around their 10% and 90% points. Its count includes its share of the bonds, so a formally empty shell has one too.", "Energies are from the Fermi level, and states are counted down to −17 eV. A shell may have gaps between its marks, so its centre is a mean and needn't be a level. Weight in a distant band can pull a mark far out, and the centre too.", "Densities of states are of both spins, and are converged to about 5%, except beside narrow peaks and in dips. Those at the Fermi level are averaged over about 0.1 eV, so beside a steep edge they take in its tail.", "The rest of the states lies in shells that aren't named, such as most elements' outer s, or in no orbital, as between the atoms. Most metals' empty p shells aren't projected on, so their neighbours' counts and shares take in part of that weight.", "The d shell of Sc is wide enough to take in part of the neighbours' states, so its weight in the filled states and at the Fermi level can be too high.", "These states are calculated without spin–orbit coupling, which would split Se 4p."], "values": {"filled_shells": {"Sc 3d": {"electrons_per_atom": 1.9, "centre_eV": -3.04, "lower_mark_eV": null, "upper_mark_eV": -0.3}, "Ga 4s": {"electrons_per_atom": 1.3, "centre_eV": -6.41, "lower_mark_eV": -7.5, "upper_mark_eV": -4.8}, "Ga 4p": {"electrons_per_atom": 2.7, "centre_eV": -1.58, "lower_mark_eV": -4.9, "upper_mark_eV": -0.6}, "Se 4p": {"electrons_per_atom": 4.8, "centre_eV": -4.8, "lower_mark_eV": -6.4, "upper_mark_eV": -3.7}, "S 3p": {"electrons_per_atom": 4.8, "centre_eV": -5.58, "lower_mark_eV": -6.7, "upper_mark_eV": -4.4}}, "states_at_the_fermi_level_per_eV_per_atom": 0.49, "mean_states_per_eV_per_atom_in_ranges_from_the_fermi_level": {"−1.5 to 0 eV": 0.4, "−0.3 to 0 eV": 0.43, "0 to 0.3 eV": 0.45, "0 to 1.5 eV": 0.83}, "shares_at_the_fermi_level_percent": {"Sc 3d": 82, "Ga 4p": 6, "Se 4p": 4, "S 3p": 2, "the rest": 6}, "states_at_the_fermi_level_per_eV_per_atom_of_its_element": {"Sc 3d": 0.8, "Ga 4s": 0.005, "Ga 4p": 0.37, "Se 4p": 0.077, "S 3p": 0.046}}, "structure": {"cell": {"a": 16.701, "b": 3.774, "c": 7.704, "beta": 104.06}, "sites": [["Sc", "4i", 0.1628, 0, 0.0953], ["Sc", "4i", 0.1727, 0, 0.5707], ["Sc", "4i", 0.497, 0, 0.7553], ["Ga", "2a", 0, 0, 0], ["Se", "2c", 0, 0, 0.5], ["Se", "4i", 0.3318, 0, 0.1694], ["S", "4i", 0.3327, 0, 0.6651]], "relaxed_in": "r²SCAN", "starting_structure": "a calculated one from the Alexandria database"}, "ground_state": {"method": "r²SCAN", "program": "our DFT code", "energy_above_hull_meV_per_atom": 51, "magnetic_order": "none"}, "notes_on_the_results": {"notes": ["Part of Sc 3d lies far down, among the s bands, which pull its lower mark down to −8.5 eV, so that isn't given as a value.", "Within 1.5 eV of the Fermi level the density of states, per eV and atom and averaged over about 0.1 eV, is highest (1.68) at the upper end of that range. Within 1.5 eV of the Fermi level it is lowest (0.22) at −0.65 eV."]}, "run_times": {"this_property": ["Our DFT code, r²SCAN single point with density of states (12 atoms, 500 k-points, 2,916-point k-mesh for the density of states): 1.7 min on 16 vCPUs (AMD EPYC)."]}}